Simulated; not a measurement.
{"formula": "Ca5Ta4O15", "space_group": "P-3m1", "property": "Seebeck coefficient against doping and temperature", "of": {"carriers": "holes"}, "method": {"name": "Boltzmann equation at a constant relaxation time, on HSE06's bands with spin–orbit coupling, as our own script fitted them to its levels and r²SCAN's", "program": "The DFT code and BoltzTraP2 26.3.1", "known_error": "In our only tests with gaps over 1 eV in r²SCAN, on three oxides and TiCoSb, whose gaps reach 2.2 eV, it fell short of all 14 measured coefficients, typically by a third."}, "notes": ["BoltzTraP2 interpolated the bands from 38 k-points that symmetry leaves distinct, and misses further points near the edges by about 3 meV.", "Each mass is that of one parabolic band with as many holes and the same conductivity or Seebeck coefficient.", "The values without an axis are for grains of all orientations side by side.", "While one sign of carrier conducts, the coefficient depends on how the relaxation time changes with energy, and not on its length. The second set of values has scattering in proportion to the density of states, which in doped crystals missed measurements by more, nearly always falling short, and sometimes had the wrong sign.", "Doping only moves the Fermi level in the static crystal's bands, which is crude at 10²¹ per cm³. Phonon drag and polarons are left out, and whether the crystal can be so doped or so heated isn't calculated.", "The remaining notes are on the crystal's structure and ground state.", "In a wide-gap oxide of Ti, V, Nb, Ta, Mo or W, the gap in r²SCAN is typically 0 to 15% below the measured edge of absorption, by our tests.", "With spin–orbit coupling a gap in r²SCAN is usually too narrow, so it needn't be nearer the real one than the gap without."], "caution": "Some of these results are doubtful; see the notes after them.", "values": {"net_doping_per_cm3": [1e+18, 1e+19, 1e+20, 1e+21], "seebeck_coefficient_microvolt_per_K": {"300 K": [568, 371, 184, 55], "600 K": [668, 470, 277, 125], "900 K": [743, 545, 350, 180]}, "seebeck_coefficient_with_scattering_by_density_of_states_microvolt_per_K": {"300 K": [506, 310, 134, 10], "600 K": [603, 405, 213, 48], "900 K": [663, 465, 269, 92]}, "seebeck_coefficient_by_axis_microvolt_per_K": {"a": {"300 K": [572, 375, 186, 44], "600 K": [663, 465, 271, 117], "900 K": [736, 538, 343, 175]}, "c": {"300 K": [514, 318, 144, 141], "600 K": [730, 533, 351, 184], "900 K": [801, 603, 407, 214]}}, "conductivity_over_relaxation_time_1e18_per_ohm_m_s": {"300 K": [0.014, 0.14, 1.3, 8.7], "600 K": [0.011, 0.11, 1.0, 7.9], "900 K": [0.0084, 0.084, 0.82, 7.0]}, "conductivity_over_relaxation_time_by_axis_1e18_per_ohm_m_s": {"a": {"300 K": [0.019, 0.19, 1.8, 12], "600 K": [0.015, 0.15, 1.4, 10], "900 K": [0.011, 0.11, 1.1, 9.1]}, "c": {"300 K": [0.0031, 0.029, 0.21, 3.0], "600 K": [0.0024, 0.024, 0.23, 3.0], "900 K": [0.0026, 0.026, 0.26, 2.7]}}, "fermi_level_below_the_valence_band_top_eV": {"300 K": [-0.11, -0.05, 0.02, 0.16], "600 K": [-0.28, -0.16, -0.03, 0.13], "900 K": [-0.48, -0.3, -0.12, 0.09]}, "conductivity_mass_in_electron_masses": {"300 K": [2.0, 2.0, 2.2, 3.2], "600 K": [2.7, 2.7, 2.8, 3.6], "900 K": [3.4, 3.4, 3.4, 4.0]}, "seebeck_mass_in_electron_masses": {"300 K": [1.8, 1.8, 1.8, 1.9], "600 K": [1.9, 1.9, 2.0, 2.4], "900 K": [2.3, 2.3, 2.3, 2.7]}, "highest_power_factor_over_relaxation_time_1e10_W_per_m_K2_s": {"300 K": 4.4, "600 K": 12, "900 K": 23}, "doping_at_that_power_factor_per_cm3": {"300 K": 1e+20, "600 K": 1e+21, "900 K": 1e+21}, "seebeck_coefficient_at_that_power_factor_microvolt_per_K": {"300 K": 158, "600 K": 125, "900 K": 180}, "gap_of_these_bands_eV": 4.43}, "structure": {"cell": {"a": 5.575, "c": 11.34}, "sites": [["Ca", "1a", 0, 0, 0], ["Ca", "2d", "1/3", "2/3", 0.2385], ["Ca", "2d", "1/3", "2/3", 0.5463], ["Ta", "2c", 0, 0, 0.319], ["Ta", "2d", "1/3", "2/3", 0.8951], ["O", "3e", 0.5, 0, 0], ["O", "6i", 0.1625, 0.8375, 0.8058], ["O", "6i", 0.1723, 0.8277, 0.3941]], "relaxed_in": "r²SCAN", "starting_structure": "a calculated one from the Materials Project"}, "ground_state": {"method": "r²SCAN", "program": "dft", "energy_above_hull_meV_per_atom": 90, "magnetic_order": "none"}, "notes_on_the_results": {"notes": ["The bands are r²SCAN's, corrected by a fit to HSE06's own levels at 36 k-points. Near the edges the fit misses a point that is left out of it by about 5 meV, on average.", "The bands have a gap of 4.43 eV, against a gap of 3.48 eV in r²SCAN with spin–orbit coupling.", "Within 0.3 eV of their top, the valence bands have maxima at A (one valley), at Γ (one valley, shared by 2 bands, 0.25 eV lower) and at Γ (one valley, 0.27 eV lower). Near the valence band's top the fit misses one of HSE06's own levels by 28 meV, so a valley there may be only the fit's, and the holes' masses and coefficients may be well off. Valleys with a barrier of under 15 meV between them count as one.", "The highest power factor is sought among the dopings of 10¹⁷ to 10²¹ per cm³ that give the coefficient the carriers' own sign, and leave the Fermi level within 0.5 eV of the gap. At 600 and 900 K it is still rising at one of those limits.", "The remaining notes are on the crystal's structure and ground state.", "Another structure of this formula, one built by analogy with a form of Sr₅Ta₄O₁₅, in space group P-3c1, lies 88 meV per atom below the crystal."]}, "run_times": {"this_property": ["r²SCAN+SOC single point with band energies, 3 runs (24 atoms, 36 k-points): from 13 s (bands at 6 k-points) to 57 s (bands at 38 k-points) on 16 vCPUs (Intel Xeon), summing to 1.7 min.", "Gaussian-process model of a hybrid's correction to the bands, 3 runs: 1 to 2 s each on 4 vCPUs (AMD EPYC), summing to 4 s.", "HSE06+SOC single point with band energies, 4 runs (24 atoms, 18 k-points, light settings): from 1.9 min to 3.9 min (both of those: bands at 9 k-points) on 32 vCPUs (Intel Xeon), summing to 11 min.", "BoltzTraP2, band interpolation and Boltzmann transport (24 atoms, 17 bands, 38 irreducible k-points): 3 s on 4 vCPUs (AMD EPYC).", "BoltzTraP2, band interpolation and search for valleys (24 atoms, 17 bands, 38 irreducible k-points): 1 s on 4 vCPUs (AMD EPYC).", "Together these used 6.5 vCPU-hours."]}}